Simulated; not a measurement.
{"fragment": "Cu(CH3C(O)CHC(CH2)O)(acac)", "formula": "CuC10H13O4", "abbreviations": {"acac": "acetylacetonate, C5H7O2"}, "face": "η₂-CuAl(001)", "about": "Part of a network of reactions for the thermal atomic layer deposition of CuAl on itself. The slab was cut from the crystal at rev-vdW-DF2's lattice (a = 12.064, b = 4.085, c = 6.914 Å), and is 11.3 Å thick, with its lowest 70% of atoms held and Al and Cu outermost. That cell is monoclinic, with β = 124.9°. In rev-vdW-DF2 it had the lowest surface energy of 43 endings of 6 low-index faces that aren't polar, each in its smallest cell, at chemical potentials midway between those of the film's equilibria with its two neighbouring solids. In rev-vdW-DF2's tests of this slab with Cl, CO and an adatom, a finer k-mesh than the energies' moved an energy of adsorption by up to 0.02 eV (1.6%), a wider cell (where the site was the same) by 0.01 eV (1.1%), and more held layers by 0.05 eV (3.6%), where the percentages are of those energies' mean size. The film is taken to be this form of the crystal, though it may grow in another, or be amorphous.", "method": "Plane-wave PAW DFT. rev-vdW-DF2 made the structures and vibrations, from starts that learned potentials proposed, and r²SCAN+rVV10, optB88-vdW and RPBE are single points on those structures. optB88-vdW is close kin to rev-vdW-DF2, so their agreement shows little, and RPBE has no dispersion, so it binds large fragments too weakly. A star marks what is adsorbed. Each fragment is alone in its cell on a clean face, where a film that grows is crowded and rough. Energies are electronic, with no zero-point energy unless they say so. The slab is Al72Cu66, with its lowest 96 atoms held, in a cell of 1.48 nm² by 30 Å, with a dipole correction. Its k-mesh is 2×2 shifted for structures and 3×3 shifted for energies, which are extrapolated from a Gaussian smearing of 0.2 eV. Each energy had a search for lower electronic states. rev-vdW-DF2's also tested for a magnet, and the other methods have spin only where it found one. Free molecules and solids were relaxed in rev-vdW-DF2 too, in cells and meshes of their own, and each method has one cutoff for them and the slab. Atoms count as bonded within 1.22 times the sum of their covalent radii plus 0.1 Å, and hollows of different stacking aren't told apart. Wavenumbers are with the slab held still, so by the reduced mass the stretch of a bond to one of its atoms is too low, by up to about half where that atom is much the lighter.", "search": "The learned potential PET-MAD relaxed 112 starts, which were made by docking it at random sites. It then tried 96 changes to the lowest. Another learned potential relaxed 144 more starts. DFT relaxed 4 of the proposed structures.", "known_errors": ["Against 9 binding energies of H, O and small molecules on Ru, Rh and Ir, derived from measurements, the mean absolute error was 0.33 eV (29% of the mean size) in rev-vdW-DF2, 0.49 (43%) in r²SCAN+rVV10, 0.33 (29%) in optB88-vdW and 0.29 (25%) in RPBE. In rev-vdW-DF2, all of them were too strong. RPBE's error is mostly that of NH₃ and two alkanes, which it binds too weakly or not at all. In rev-vdW-DF2, 7 differences between them of over 0.2 eV (0.61 on average) were 25% off, and 100% had the right sign. So rev-vdW-DF2 missed our pass mark (0.2 eV and 25%, with differences under 50% off and 85% right in sign). Trends between faces are barely tested. No measured case had a halogen, a precursor or a large ligand, or was on Mo or a compound.", "In all 26 whole reactions that were checked against tabulated enthalpies (of metal halides, carbonyls and RuO₄), all four methods put the way from the gaseous precursor to the film too far uphill, by a mean 1.6 to 1.9 eV a molecule (47% to 57% of the mean size). Their spread doesn't show this error, and how it's shared among the steps is unknown.", "A random 75 early fragments were searched again, about three times as hard and from another seed. In rev-vdW-DF2 that found a state over 0.1 eV lower (3% of a mean formation energy) in 6 of them, by at most 0.8 eV. The larger ones among them had had about 50 to 65 starts on PET-MAD, where later ones have 112."], "first_starts_that_became_something_else_on_PET-MAD": {"Cu(acac)* + CH3C(O)CHC(CH2)O*": 20, "Cu(CH3C(O)CHC(CH2)O)* + acac*": 16, "Cu(CH3C(O)CHC(CH2)O)(CH3CCHC(CH3)O)* + O*": 1}, "formation_energy_eV": {"reaction": "Cu(solid) + 10 CH4(g) + 4 H2O(g) → Cu(CH3C(O)CHC(CH2)O)(acac)* + 17.5 H2(g)", "rev-vdW-DF2": 6.91, "r²SCAN+rVV10": 7.97, "optB88-vdW": 6.22, "RPBE": 10.88, "range": "4.66 eV, 58% of their mean size (1.75 eV without RPBE)", "signs": "agree"}, "in_rev-vdW-DF2": {"bonded": "Cu to 3 Al and 2 Cu; C to 1 Al; O to 1 Al (×4)", "bonds_to_the_slab_Å": {"Cu1–Cu(s)": [2.41, 2.48], "Cu1–Al(s)": [2.45, 2.49, 2.81], "C2–Al(s)": [2.14], "O6–Al(s)": [1.81], "O14–Al(s)": [1.89], "O20–Al(s)": [1.87], "O28–Al(s)": [1.85]}, "own_bonds_Å": {"C2–C5": 1.43, "C5–O6": 1.3, "C5–C7": 1.44, "C7–C9": 1.37, "C9–C10": 1.49, "Cu1–O14": 2.06, "C9–O14": 1.33, "C15–C19": 1.5, "Cu1–O20": 2.19, "C19–O20": 1.3, "C19–C21": 1.41, "C21–C23": 1.4, "C23–C24": 1.49, "Cu1–O28": 2.13, "C23–O28": 1.31}, "bader_charge_e": -2.8, "bader_charges_e": {"Cu1": 0.11, "C2": -0.49, "C5": 0.7, "O6": -1.35, "C7": -0.04, "C9": 0.62, "C10": 0.02, "O14": -1.32, "C15": 0.02, "C19": 0.69, "O20": -1.34, "C21": -0.04, "C23": 0.66, "C24": 0.01, "O28": -1.34}, "work_function_eV": {"clean": 4.1, "with_it": 3.19}, "d_band_centre_of_the_bonded_atoms_when_clean_eV": -3.66, "largest_move_of_a_slab_atom_Å": 0.39, "poses_and_their_eV_above_it_on_the_structures_mesh": [["Cu to 3 Al and 2 Cu; C to 1 Al; O to 1 Al (×4)", 0.0], ["Cu to 3 Al and 2 Cu; C to 1 Al; O to 1 Al (×3)", 0.19], ["Cu to 3 Al and 2 Cu; C to 1 Al (×2); O to 1 Al (×4); C to 1 Al and 1 Cu", 0.24], ["Cu to 3 Al and 2 Cu; C to 1 Al; O to 1 Al (×3)", 0.28]], "structure_Å": "Cu1 0.00 0.00 1.23; C2 -1.63 5.90 2.16; H3 -0.98 6.78 2.06; H4 -2.50 6.05 2.81; C5 -0.94 4.66 2.38; O6 0.23 4.44 1.85; C7 -1.56 3.61 3.15; H8 -2.27 3.91 3.93; C9 -1.32 2.28 2.98; C10 -1.81 1.22 3.92; H11 -0.95 0.63 4.28; H12 -2.47 0.52 3.37; H13 -2.35 1.64 4.77; O14 -0.66 1.82 1.92; C15 0.33 -3.07 4.10; H16 -0.66 -2.69 4.41; H17 0.92 -3.28 5.00; H18 0.15 -4.00 3.54; C19 0.99 -2.05 3.22; O20 0.52 -1.98 2.00; C21 1.98 -1.18 3.70; H22 2.36 -1.38 4.70; C23 2.49 -0.06 3.04; C24 3.63 0.72 3.58; H25 4.50 0.59 2.89; H26 3.40 1.80 3.58; H27 3.93 0.40 4.58; O28 1.99 0.36 1.90; Cu(s) 0.19 0.08 -1.25; Al(s) 0.19 -2.21 0.18; Al(s) -1.15 1.90 0.10; Cu(s) -1.92 -0.65 -0.09; Al(s) 2.47 0.86 0.18; Al(s) -2.40 5.68 0.18; Al(s) 1.01 4.69 0.24"}, "run_times": ["a search for a fragment's poses with the learned potential PET-MAD (166 atoms): 4,225 s on 16 vCPUs (Intel Xeon).", "relaxations with a learned potential, and not DFT (166 atoms): 49 s on one shared H100.", "rev-vdW-DF2 relaxation of a slab, 5 runs (138 to 166 atoms): 83 to 1,552 s each on 16 vCPUs (AMD EPYC, Intel Xeon).", "rev-vdW-DF2 single point on a slab, with a search for lower electronic states, 3 runs (138 to 166 atoms): 58 to 904 s each on 16 vCPUs (AMD EPYC, Intel Xeon).", "r²SCAN+rVV10 single point on a slab, with a search for lower electronic states, 2 runs (138 to 166 atoms): 311 to 838 s each on 16 vCPUs (AMD EPYC, Intel Xeon).", "optB88-vdW single point on a slab, with a search for lower electronic states, 2 runs (138 to 166 atoms): 141 to 238 s each on 16 vCPUs (Intel Xeon).", "RPBE single point on a slab, with a search for lower electronic states, 2 runs (138 to 166 atoms): 103 to 166 s each on 16 vCPUs (AMD EPYC, Intel Xeon).", "rev-vdW-DF2 force constants of an adsorbate by finite differences in the DFT code, 5 runs (166 atoms): 1,402 to 1,789 s each on 16 vCPUs (AMD EPYC, Intel Xeon)."]}